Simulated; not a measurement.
{"material": "amorphous Ge₁₈Te₈₂", "nominal_atomic_percent": {"Ge": 18.0, "Te": 82.0}, "how_its_cells_were_made": "A learned potential (a NEP) cooled 6 melts of about 100 atoms (starting temperature 1200 K) at 0.7 K/ps, under 0.3 GPa, and another, PET-MAD, annealed them. VASP, in r²SCAN+rVV10 without spin, then relaxed each glass's atoms and volume at 0 K. The melts were cooled under a load, which was chosen to bring six trial glasses near their measured densities. So fast a quench leaves more disorder than a real glass has, and the composition may really crystallise or unmix.", "cell": "Number 2 of 6. One cell's values scatter about the glass's.", "atoms_in_the_cell": {"Ge": 18, "Te": 82}, "structure": {"method": "A learned potential's quench, last relaxed in r²SCAN+rVV10 by our DFT code.", "cubic_cell_side_angstrom": 15.341, "positions_angstrom": {"Ge": [[10.09, 2.89, 0.33], [6.9, 5.33, 5.55], [12.53, 12.74, 14.96], [0.32, 2.45, 3.19], [8.72, 5.04, 2.54], [5.56, 11.26, 11.79], [13.55, 0.47, 5.48], [14.81, 6.93, 6.96], [15.2, 13.86, 2.59], [13.51, 10.36, 7.21], [1.94, 9.84, 6.47], [10.33, 11.13, 2.19], [7.02, 5.76, 9.32], [3.96, 12.38, 8.76], [8.32, 7.99, 7.19], [11.36, 6.51, 0.39], [2.0, 4.57, 8.45], [0.07, 3.75, 5.27]], "Te": [[10.91, 8.91, 3.52], [3.3, 6.23, 14.95], [14.28, 10.81, 12.08], [11.31, 0.69, 14.89], [5.82, 14.87, 2.5], [11.9, 12.2, 6.27], [15.0, 9.69, 5.17], [12.35, 12.75, 2.3], [6.86, 14.02, 11.58], [9.42, 6.03, 5.79], [14.67, 13.45, 5.39], [5.24, 5.03, 11.06], [13.47, 14.87, 11.56], [9.8, 1.63, 11.94], [5.16, 2.36, 13.85], [10.45, 12.8, 11.76], [5.07, 2.92, 3.47], [5.09, 14.6, 13.57], [8.84, 13.83, 8.65], [8.35, 3.64, 8.49], [1.08, 6.74, 12.26], [0.31, 0.95, 10.64], [7.51, 1.47, 10.21], [3.22, 2.42, 9.3], [1.71, 11.8, 2.57], [8.28, 10.21, 5.75], [12.52, 5.58, 13.51], [10.82, 5.16, 9.84], [6.76, 8.97, 12.58], [9.86, 14.77, 4.63], [2.57, 0.51, 7.38], [14.91, 11.63, 9.0], [9.68, 10.27, 15.15], [8.67, 7.82, 9.82], [7.09, 8.63, 3.48], [13.88, 1.65, 14.73], [12.74, 8.43, 1.5], [3.59, 0.49, 1.25], [3.07, 12.27, 0.18], [3.23, 6.53, 9.8], [14.91, 1.99, 7.14], [13.51, 5.45, 5.05], [1.44, 9.21, 8.92], [11.91, 2.64, 10.42], [4.68, 9.99, 3.42], [3.16, 9.42, 14.92], [13.36, 1.28, 3.01], [2.97, 12.24, 6.34], [11.73, 4.35, 1.81], [5.91, 9.26, 15.21], [0.19, 4.1, 1.18], [2.0, 6.05, 2.08], [8.69, 12.56, 14.01], [3.22, 8.14, 4.94], [5.79, 7.02, 7.29], [7.95, 2.58, 1.74], [14.85, 4.96, 9.04], [5.92, 5.75, 3.15], [2.36, 4.81, 5.89], [11.62, 10.26, 11.72], [14.73, 11.08, 14.89], [2.57, 14.94, 11.95], [8.27, 12.36, 3.21], [5.79, 10.6, 9.22], [6.4, 2.84, 5.96], [12.64, 7.06, 10.98], [2.43, 12.37, 10.97], [5.01, 14.75, 8.35], [0.93, 3.86, 12.0], [5.92, 12.24, 1.29], [9.8, 11.25, 8.06], [2.4, 2.74, 14.13], [12.45, 8.05, 7.92], [14.88, 14.12, 14.84], [7.57, 14.51, 6.31], [1.88, 0.25, 3.47], [5.68, 4.94, 15.18], [14.82, 6.86, 14.54], [11.26, 0.93, 6.56], [9.24, 4.27, 13.52], [12.76, 13.72, 9.12], [8.73, 6.5, 0.08]]}}, "density": {"method": "The volume that VASP's r²SCAN+rVV10 gave after the learned potential's quench.", "known_error": "It was about 4% under the measured density in 32 chalcogenide glasses and films.", "g_per_cm3": 5.41}, "thermal_conductivity": {"method": "Calculated by the harmonic theory of Allen and Feldman, in r²SCAN+rVV10 without spin, by our plane-wave PAW DFT code. That relaxed the cell's atoms again at its volume, to 0.003 eV/Å, and found its force constants by perturbation theory, at 300 eV and Γ. They were interpolated to 4×4×4 wavevectors. The long-ranged forces of the Born charges are left out in this cell, where the filled and empty levels at that k-point, which may be a defect's, lie within 0.5 eV, and the levels there are smeared by 0.05 eV. A mode's diffusivity sums its couplings to the others by the heat flux, and we gave that sum's delta function a Gaussian's standard deviation of 0.26 meV, which is four spacings of the lower half of the modes. The modes have Bose–Einstein statistics, and the structure is frozen at every temperature. Anharmonicity, the long free paths of sound waves, any electrons' heat and a film's interfaces are left out.", "known_error": "It usually reads low, and it failed its check on changes. For about 35 chalcogenide glasses and films at room temperature, it gave a median of about 0.75 of the measured value, and 0.6 to 1.15 for eight in ten. Most bulk selenides read about 0.7, as did Ge₂Sb₂Te₅, the best-measured film, while one laboratory's films and two Te-rich glasses mostly read high. It followed the changes among bulk Ge–Ga–Se glasses, but among like tellurides it did worse than assuming none. Other temperatures are unchecked, and many such glasses soften or crystallise below 600 K.", "cautions": ["Some of these results are doubtful; see the notes after them."], "at_300_k_w_per_m_k": 0.125, "along_x_y_and_z_at_300_k_w_per_m_k": [0.12, 0.133, 0.121], "by_temperature_w_per_m_k": {"100 K": 0.119, "150 K": 0.122, "200 K": 0.124, "250 K": 0.124, "300 K": 0.125, "400 K": 0.125, "500 K": 0.125, "600 K": 0.125}, "notes_on_the_results": {"cautions": ["In this cell, some interpolated modes away from Γ are imaginary, and are left out."]}}, "run_times": ["r²SCAN+rVV10 relaxation, perturbation theory and Allen–Feldman sums in our DFT code (100 atoms): 3,188 s on 16 vCPUs (AMD EPYC)."]}